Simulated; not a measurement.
{"formula": "Hf2Al3C4", "space_group": "P6_3/mmc", "property": "electric field gradients and quadrupole couplings", "method": {"name": "r²SCAN", "program": "dft", "known_error": "In our tests on 74 crystals, 83 quadrupole couplings of various elements lay typically 10% from the measured ones, and within 25% four times in five, though small ones can be far off."}, "notes": ["The gradients are for atoms at rest. Vzz is the tensor's principal value of largest size. A coupling is the size of eQVzz/h, for the isotope's tabulated quadrupole moment Q (Stone, IAEA, INDC(NDS)-0833, 2021). A site's number counts its element's sites in the structure's order.", "Spin–orbit coupling is left out, which can move the gradients at and beside Hf. In our tests it moved some heavy elements' by next to nothing, and Bi's in Bi₂Se₃ by over half."], "caution": "Some of these results are doubtful; see the notes after them.", "values": {"sites": {"Hf": {"Vzz_1e21_V_per_m2": -0.3, "asymmetry": 0.0, "isotope": "177Hf", "quadrupole_coupling_size_MHz": 24.4, "highest_NQR_line_MHz": 5.23}, "Al1": {"Vzz_1e21_V_per_m2": 7.61, "asymmetry": 0.0, "Vzz_axis": "along c", "isotope": "27Al", "quadrupole_coupling_size_MHz": 27.0, "highest_NQR_line_MHz": 8.1}, "Al2": {"Vzz_1e21_V_per_m2": -0.42, "asymmetry": 0.0, "Vzz_axis": "along c (towards a neighbouring C)", "isotope": "27Al", "quadrupole_coupling_size_MHz": 1.5, "highest_NQR_line_MHz": 0.449}, "C1": {"Vzz_1e21_V_per_m2": 0.33, "asymmetry": 0.0}, "C2": {"Vzz_1e21_V_per_m2": 1.11, "asymmetry": 0.0}, "C3": {"Vzz_1e21_V_per_m2": 0.03}}}, "structure": {"cell": {"a": 3.324, "c": 22.055}, "sites": [["Hf", "4f", "1/3", "2/3", 0.5578], ["Al", "2c", "1/3", "2/3", 0.25], ["Al", "4e", 0, 0, 0.1588], ["C", "2a", 0, 0, 0], ["C", "2b", 0, 0, 0.25], ["C", "4f", "1/3", "2/3", 0.1273]], "relaxed_in": "r²SCAN", "starting_structure": "a calculated one from the Materials Project"}, "ground_state": {"method": "r²SCAN", "program": "dft", "energy_above_hull_meV_per_atom": 0, "magnetic_order": "none"}, "notes_on_the_results": {"notes": ["By Löwdin's projections, Al1's p orbital along the axis of Vzz holds 0.43 electrons, and the two across it 0.53 each on average; Al2's p orbital along the axis of Vzz holds 0.57 electrons, and the two across it 0.53 each on average. These counts move charge from anions to cations, so they compare only between sites with like neighbours, and to about 0.03 electron. In our tests an imbalance of under 0.2 electron followed the gradient poorly.", "At Hf, C1, C2 and C3, a coarser mesh of k-points may change the gradient by up to a quarter, or by 0.04 × 10²¹ V/m² where it is small.", "At C3 the asymmetry comes out as 0.00. Only Vzz is given as a value, and it shows only that the gradient is near zero, since in a metal so small a one may be mostly the k-mesh's noise."]}, "run_times": {"this_property": ["r²SCAN single point with electric field gradients, 2 runs (18 atoms): 7 s (675 k-points) and 14 s (1,083 k-points) on 16 vCPUs (AMD EPYC).", "r²SCAN single point (18 atoms, 675 k-points): 10 s on 16 vCPUs (AMD EPYC).", "Together these used 8.3 vCPU-minutes."]}}